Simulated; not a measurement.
{"defect": "a vacancy of Ge", "place": "8.5 Å into the Si₀.₇₅Ge₀.₂₅ from interface 2, strained Si₀.₇₅Ge₀.₂₅(110) under SiO₂", "stack": "SiO₂ on strained Si₀.₇₅Ge₀.₂₅(110)", "series": ["the Ge vacancy in a stack of SiO₂ on strained Si₀.₇₅Ge₀.₂₅(110), by its depth at interface 2, strained Si₀.₇₅Ge₀.₂₅(110) under SiO₂"], "model": "The clean cell has 231 atoms and is 10.9 × 11.5 Å in the plane. It repeats 19 Å of Si₀.₇₅Ge₀.₂₅ and 12 Å of amorphous SiO₂, with no vacuum. In the plane the Si₀.₇₅Ge₀.₂₅ has r²SCAN's lattice constant of Si (a = 5.444 Å). The alloy has its share of Ge in each plane, at random, but its atoms that bond to the film's anions are all Si, and so are those that bear H. Its band edges are those of a 16-atom cell, which in r²SCAN lay within 0.06 eV (about 10% of the gap) of the mean of six random 64-atom ones. The film is one small, fully bonded network of about 2.3 g/cm³, which stands in for the glass. The channel's atoms with one, two and three bonds to O number 10, 1 and 0 at interface 1, and 10, 0 and 0 at interface 2. The cell has the bonds of a model of SiO₂ on Si(110). That is one of 48 networks that were annealed by switching bonds under a model of springs, with six H atoms on chosen sorts of site. The learned potential PET-MAD relaxed the lowest, and r²SCAN chose among eight for a low energy, a clean gap, a small field in the channel and a usual density. The cell was aged until 47 anneals and pushes with PET-MAD proposed nothing that r²SCAN put 0.01 eV lower. r²SCAN then relaxed its atoms and its period. A real interface has many local structures, and this is only one.", "method": "Plane-wave PAW DFT in our DFT code, with waves that fade out about a cutoff of 510 eV and end at 561, the one k-point (¼, ¼, ¼) and 0.01 eV of Gaussian smearing. The meta-GGA r²SCAN and the screened hybrid HSE06 each relaxed all the atoms, at a fixed lattice. The learned potential PET-MAD, which knows no charge, relaxed 70 starts near this site and proposed 20 forms. Rough neutral single points, and then the relaxed states' orbitals, suggested which charges could be stable with the Fermi level between about -0.2 and 1.1 eV on HSE06's scale below. No charge past ±4 was tried, nor past ±2 in a cell that differs from the clean one only by an O atom or an added H. r²SCAN relaxed the likeliest forms, and some that were built by rule, with the charge +4, +3, +2, +1, 0, −1, −2, −3 or −4. In each charge that it held, it also relaxed any new form among the lowest two that another learned potential found from those forms and 32 or more distortions. That search had two rounds, whose starts and forms are counted together, repeats included. The second had more and other distortions, and handed up to twice as many forms to r²SCAN. HSE06 relaxed the lowest of them and further starts, with the charge +2, +1, 0, −1, −2, −3 or −4. Each charge's lowest state was then solved again, in every functional, with a free spin and a search for lower electronic states. A charge counts only if it stays at the defect. Its periodic images are removed by this study's own solution of Komsa and Pasquarello's model, with a Gaussian charge and a fitted dipole between layers of calculated permittivity, lined up at the far atoms. As a check, HSE06 relaxed each state again in a cell of twice the area, without that search. A layer's band edges are calculated apart, in the same functional on a k-mesh, and lined up by the potential at its inner atoms. They are the bulk material's, and lack a thin layer's confinement, though a monolayer's are those of the lone sheet. A crystal's have r²SCAN's shift from spin–orbit coupling, which nothing else has, and a glass's lie in the tails of its bands. No energy has vibrations or temperature.", "known_errors": "Against 10 measured levels of dangling bonds at Si and SiC under SiO₂, HSE06 was 0.58 eV off on average (28% of the gap). That failed our check, as it did no better between like cases than predicting no change. On Si its +1/0 levels were on average 0.31 eV too low (28%), and its 0/−1 levels 0.13 eV too high (12%). On SiC those of a C adatom over a second-layer C, which may not be the measured centre, were 2.01 eV too high (62%). Against 46 measured levels of main-group defects in bulk crystals, placed in the middle of such stacks' channels, HSE06 gave a value for 43, and was 0.13 eV off on average (7% of the gap). That missed our marks, but beat predicting no change between like cases. Against 24 measured levels of transition metals placed likewise, HSE06 was 0.18 eV off on average (13% of the gap). That passed our check. Against 9 measured levels in insulators, which are less surely assigned, HSE06 gave a value for 7, and was 0.54 eV off on average (8% of the insulator's calculated gap), mostly too low. That missed our marks, but beat predicting no change between like cases. Against 36 measured valence offsets at insulators, HSE06 was 0.73 eV off on average (36% of their size), mostly too low. That missed our marks, but beat predicting no change between like cases. HSE06's isotropic hyperfine couplings were a median of 22% from 9 measured ones. That missed our marks, but beat predicting no change between like cases. A 4×4 k-mesh moved r²SCAN's formation energies of seven defects by up to 0.03 eV (about 1%) in a stack on Si that is 12 Å wide, and a Si vacancy's by 0.18 eV (about 5%) in one of 11 Å. The search for forms had one round unless the method says two, and it can miss a lower one, above all in a glass. After one round, a harder search put some charge over 0.1 eV lower in r²SCAN in 18 of 70 random defects, by 0.55 eV on average (19% of those formation energies) and up to 1.3. After two, a third round did so in 8 of 50 others, by 0.47 eV on average (23% of those formation energies) and up to 1.0. A state with fewer than two unpaired electrons had our DFT code's light search for lower electronic states, and its standard one lowered none of 180 such states. In 139 defects, VASP's r²SCAN levels on the same structures differed by 0.02 eV on average (0.8% of the first layer's HSE06 gap).", "notes": ["In r²SCAN charge 0 lies 0.26 eV lower, by its relaxation alone, once the defect has moved to a site nearby, which isn't counted here.", "In r²SCAN charge −1 lies 0.27 eV lower, by its relaxation alone, once the defect has moved to a site nearby, which isn't counted here.", "In r²SCAN charge −3 lies 0.56 eV lower, by its relaxation alone, once the defect has moved to a site nearby, which isn't counted here.", "A cell of twice the area moves HSE06's energy of charge +1 by +0.16 eV, so the values aren't converged to better than that.", "At a level outside the gap of Si₀.₇₅Ge₀.₂₅, one of the two charges would in time give its carrier to those bands. It stays at the defect here, since this thin cell's gap is wider or its own atoms hold it."], "conventions": "Edges, levels and orbitals count from each functional's own valence edge of Si₀.₇₅Ge₀.₂₅, where that layer comes nearest to the defect. A formation energy has the Fermi level there, and exchanges atoms with Ge. A solid element has its r²SCAN structure, a dense k-mesh, and no spin unless it's Cr, Mn, Fe, Co or Ni. Atoms keep their numbers in the clean stack. The near atoms' places count from the defect's centre, with z across the layers. Each is at its periodic image nearest that, so a bond may cross the cell's edge. An IAO charge is an atom's charge in our DFT code's intrinsic atomic orbitals. A distortion includes any shift of whole layers against each other, which so small a cell can exaggerate.", "the_site_in_the_clean_stack_in_HSE06": {"atoms": [{"atom": "Ge55", "bonds_angstrom": ["Si 2.383", "Si 2.386", "Si 2.386", "Si 2.395"], "bond_angles_degrees": [108.4, 109.3, 109.3, 109.5, 109.9, 110.4], "iao_charge": -0.09}], "distances_between_its_neighbours_angstrom": [3.87, 3.89, 3.9, 3.9, 3.9, 3.92]}, "band_edges_eV": {"HSE06": {"Si₀.₇₅Ge₀.₂₅": {"valence": 0.0, "conduction": 0.9}, "amorphous SiO₂": {"valence": -3.85, "conduction": 3.62}}, "HISS": {"Si₀.₇₅Ge₀.₂₅": {"valence": 0.0, "conduction": 1.16}, "amorphous SiO₂": {"valence": -4.37, "conduction": 4.17}}, "TASK": {"Si₀.₇₅Ge₀.₂₅": {"valence": 0.0, "conduction": 0.82}, "amorphous SiO₂": {"valence": -3.62, "conduction": 4.88}}, "r²SCAN": {"Si₀.₇₅Ge₀.₂₅": {"valence": 0.0, "conduction": 0.55}, "amorphous SiO₂": {"valence": -3.25, "conduction": 3.12}}, "G₀W₀ from HSE06, in the bulk crystal, on HSE06's scale, with no like correction to the defect's levels": {"known_error": "G₀W₀'s edges aren't shown to be better than the hybrids'. It has no vertex terms or vibrations, its gap of Si is 1.41 eV, or 26% over the 1.12 measured at room temperature, and a start from r²SCAN made seven crystals' gaps 6 to 15% narrower.", "Si₀.₇₅Ge₀.₂₅": {"valence": -0.55, "conduction": 0.61}}}, "lowest held charges as the Fermi level rises through the gap of Si₀.₇₅Ge₀.₂₅": {"HSE06": ["0", "−2"], "HISS": ["0", "−1", "−2"], "TASK": ["0", "−2"], "r²SCAN": ["0", "−2"]}, "charge_transition_levels": [{"charges": "+2/+1", "eV": {"HSE06": -0.35, "HISS": -0.2, "TASK": -0.6, "r²SCAN": -0.46}, "against Si₀.₇₅Ge₀.₂₅": {"under the valence edge": ["HSE06", "HISS", "TASK", "r²SCAN"]}, "in_HSE06": {"both_charges_can_be_the_lowest": true, "mass_weighted_distortion_angstrom_root_u": 4.9, "from the edges of Si₀.₇₅Ge₀.₂₅, eV": {"over_valence": -0.35, "under_conduction": 1.24}, "from the edges of amorphous SiO₂, eV": {"over_valence": 3.5, "under_conduction": 3.97}, "at the fixed atoms of charge +2": {"vertical_level_eV": -0.2, "relaxation_energy_eV": 0.15}, "at the fixed atoms of charge +1": {"vertical_level_eV": -0.53, "relaxation_energy_eV": 0.18}, "eV in a cell of twice the area": -0.27}}, {"charges": "+1/0", "eV": {"HSE06": -0.3, "HISS": -0.04, "TASK": -0.47, "r²SCAN": -0.34}, "against Si₀.₇₅Ge₀.₂₅": {"under the valence edge": ["HSE06", "HISS", "TASK", "r²SCAN"]}, "in_HSE06": {"both_charges_can_be_the_lowest": true, "mass_weighted_distortion_angstrom_root_u": 10.2, "from the edges of Si₀.₇₅Ge₀.₂₅, eV": {"over_valence": -0.3, "under_conduction": 1.19}, "from the edges of amorphous SiO₂, eV": {"over_valence": 3.55, "under_conduction": 3.92}, "at the fixed atoms of charge +1": {"vertical_level_eV": 0.08, "relaxation_energy_eV": 0.38}, "eV in a cell of twice the area": -0.41}}, {"charges": "0/−1", "eV": {"HSE06": 0.52, "HISS": 0.71, "TASK": 0.4, "r²SCAN": 0.28}, "against Si₀.₇₅Ge₀.₂₅": {"in the gap": ["HSE06", "HISS", "TASK", "r²SCAN"]}, "in_HSE06": {"both_charges_can_be_the_lowest": false, "from the edges of Si₀.₇₅Ge₀.₂₅, eV": {"over_valence": 0.52, "under_conduction": 0.38}, "from the edges of amorphous SiO₂, eV": {"over_valence": 4.37, "under_conduction": 3.11}, "at the fixed atoms of charge 0": {"vertical_level_eV": 0.76, "relaxation_energy_eV": 0.24}, "at the fixed atoms of charge −1": {"vertical_level_eV": 0.28, "relaxation_energy_eV": 0.24}, "eV in a cell of twice the area": 0.53}}, {"charges": "0/−2", "eV": {"HSE06": 0.49, "HISS": 0.75, "TASK": 0.34, "r²SCAN": 0.28}, "against Si₀.₇₅Ge₀.₂₅": {"in the gap": ["HSE06", "HISS", "TASK", "r²SCAN"]}, "in_HSE06": {"both_charges_can_be_the_lowest": true, "mass_weighted_distortion_angstrom_root_u": 12.0, "note": "The two charges differ in their bonds, so the distortion and any relaxation energy include that rebonding, which may have a barrier.", "from the edges of Si₀.₇₅Ge₀.₂₅, eV": {"over_valence": 0.49, "under_conduction": 0.4}, "from the edges of amorphous SiO₂, eV": {"over_valence": 4.34, "under_conduction": 3.13}, "eV in a cell of twice the area": 0.49}}, {"charges": "−1/−2", "eV": {"HSE06": 0.47, "HISS": 0.79, "TASK": 0.28, "r²SCAN": 0.27}, "against Si₀.₇₅Ge₀.₂₅": {"in the gap": ["HSE06", "HISS", "TASK", "r²SCAN"]}, "in_HSE06": {"both_charges_can_be_the_lowest": false, "mass_weighted_distortion_angstrom_root_u": 8.8, "note": "The two charges differ in their bonds, so the distortion and any relaxation energy include that rebonding, which may have a barrier.", "from the edges of Si₀.₇₅Ge₀.₂₅, eV": {"over_valence": 0.47, "under_conduction": 0.43}, "from the edges of amorphous SiO₂, eV": {"over_valence": 4.32, "under_conduction": 3.15}, "at the fixed atoms of charge −1": {"vertical_level_eV": 1.03, "relaxation_energy_eV": 0.56}, "at the fixed atoms of charge −2": {"vertical_level_eV": 0.47, "relaxation_energy_eV": 0.0}, "eV in a cell of twice the area": 0.45}}], "U = E(q+1) + E(q−1) − 2E(q), in eV, by q": {"+1": {"HSE06": 0.05, "HISS": 0.16, "TASK": 0.14, "r²SCAN": 0.12}, "0": {"HSE06": 0.81, "HISS": 0.75, "TASK": 0.87, "r²SCAN": 0.62}, "−1": {"HSE06": -0.05, "HISS": 0.08, "TASK": -0.12, "r²SCAN": -0.01}, "−2": {"r²SCAN": 1.14}}, "charge_states": [{"charge": "+2", "formation_energy_eV": {"HSE06": 4.5, "HISS": 4.71, "r²SCAN": 4.55}, "in_HSE06": {"net_spin_moment_mu_B": 0, "atoms": [{"atom": "Si66", "bonds_angstrom": {"Si68": 2.341, "Ge78": 2.388, "Ge72": 2.393}, "bond_angles_degrees": [107.1, 108.4, 109.1], "iao_charge": 0.06, "iao_charge_in_the_clean_stack": 0.07}, {"atom": "Si49", "bonds_angstrom": {"Si51": 2.33, "Si71": 2.349, "Ge37": 2.395}, "bond_angles_degrees": [110.6, 113.4, 114.6], "iao_charge": 0.12, "iao_charge_in_the_clean_stack": 0.05}, {"atom": "Si57", "bonds_angstrom": {"Si56": 2.336, "Si65": 2.347, "Si47": 2.354}, "bond_angles_degrees": [109.8, 111.3, 111.7], "iao_charge": 0.02, "iao_charge_in_the_clean_stack": 0.02}, {"atom": "Si39", "bonds_angstrom": {"Si48": 2.348, "Si40": 2.352, "Si30": 2.365}, "bond_angles_degrees": [110.2, 111.9, 112.4], "iao_charge": 0.06, "iao_charge_in_the_clean_stack": 0.03}], "distances_across_the_defect_angstrom": {"Si66–Si57": 3.76, "Si66–Si39": 3.82, "Si57–Si39": 3.9, "Si66–Si49": 3.9, "Si49–Si39": 3.96, "Si49–Si57": 3.98}, "largest_move_of_a_host_atom_angstrom": {"within 5 Å": 0.1, "beyond": 0.07}, "localised_orbitals": [{"eV": -0.17, "spin": "both", "filling": 0.0, "share_on_the_near_atoms": 0.63, "largest_shares": {"Si49": 0.19, "Si39": 0.12, "Si57": 0.1, "Si66": 0.04}}, {"eV": -0.04, "spin": "both", "filling": 0.0, "share_on_the_near_atoms": 0.64, "largest_shares": {"Si66": 0.21, "Si39": 0.2, "Si49": 0.04, "Ge78": 0.04}}, {"eV": 0.18, "spin": "both", "filling": 0.0, "share_on_the_near_atoms": 0.68, "largest_shares": {"Si57": 0.22, "Si49": 0.15, "Si66": 0.07, "Ge52": 0.04}}], "included_correction_for_periodic_images_eV": 0.12, "near_atoms_angstrom": {"Si66": [1.3, 0.05, 1.87], "Si57": [-1.36, 1.95, 0.02], "Si39": [1.38, 0.0, -1.95], "Si49": [-1.42, -2.02, 0.0], "Si56": [0.06, 3.81, 0.04], "Ge72": [2.66, -1.92, 1.93], "Si47": [-2.7, 1.89, -1.91], "Si48": [2.7, 1.93, -1.87], "Si30": [-0.08, 0.0, -3.81], "Ge78": [-0.07, 0.02, 3.82], "Si40": [2.74, -1.92, -1.88], "Si51": [0.04, -3.84, 0.06], "Si65": [-2.67, 1.94, 1.97], "Si68": [2.68, 1.93, 1.96], "Ge37": [-2.72, -1.86, -2.01], "Si71": [-2.71, -1.93, 1.96], "Si45": [1.37, 3.86, -1.92]}}, "change of HSE06's formation energy in a cell of twice the area, eV": 0.08}, {"charge": "+1", "formation_energy_eV": {"HSE06": 4.15, "HISS": 4.51, "r²SCAN": 4.09}, "in_HSE06": {"net_spin_moment_mu_B": 1, "atoms": [{"atom": "Si66", "bonds_angstrom": {"Si68": 2.368, "Ge72": 2.437, "Ge78": 2.515}, "bond_angles_degrees": [96.6, 98.7, 104.4], "iao_charge": 0.02, "iao_charge_in_the_clean_stack": 0.07}, {"atom": "Si49", "bonds_angstrom": {"Si51": 2.333, "Si71": 2.335, "Ge37": 2.392}, "bond_angles_degrees": [108.4, 110.9, 111.5], "iao_charge": -0.02, "iao_charge_in_the_clean_stack": 0.05}, {"atom": "Si57", "bonds_angstrom": {"Si56": 2.316, "Si65": 2.332, "Si47": 2.34}, "bond_angles_degrees": [112.1, 112.3, 114.0], "iao_charge": 0.07, "iao_charge_in_the_clean_stack": 0.02}, {"atom": "Si39", "bonds_angstrom": {"Si48": 2.364, "Si40": 2.386, "Si30": 2.48}, "bond_angles_degrees": [101.9, 102.9, 106.4], "iao_charge": 0.01, "iao_charge_in_the_clean_stack": 0.03}], "distances_across_the_defect_angstrom": {"Si66–Si39": 2.98, "Si66–Si57": 3.61, "Si66–Si49": 3.62, "Si49–Si39": 3.71, "Si57–Si39": 3.74, "Si49–Si57": 3.98}, "largest_move_of_a_host_atom_angstrom": {"within 5 Å": 0.52, "beyond": 0.17}, "hirshfeld_spins": {"Si49": 0.42}, "hyperfine_couplings_MHz": [{"atom": "Si49", "isotope": "Si-29", "isotropic": -266.6, "principal_values": [-373.3, -214.0, -212.4]}, {"atom": "Si39", "isotope": "Si-29", "isotropic": -50.0, "principal_values": [-59.7, -46.0, -44.3]}, {"atom": "Si66", "isotope": "Si-29", "isotropic": -35.9, "principal_values": [-40.8, -34.4, -32.5]}, {"atom": "Si57", "isotope": "Si-29", "isotropic": -9.2, "principal_values": [-17.4, -8.6, -1.7]}], "localised_orbitals": [{"eV": -0.55, "spin": "up", "filling": 1.0, "share_on_the_near_atoms": 0.5, "largest_shares": {"Si49": 0.23, "Si39": 0.04, "Ge41": 0.04, "Si66": 0.04}}, {"eV": 0.09, "spin": "down", "filling": 0.0, "share_on_the_near_atoms": 0.58, "largest_shares": {"Si57": 0.22, "Si49": 0.07, "Si39": 0.06, "Si66": 0.04}}, {"eV": 0.26, "spin": "up", "filling": 0.0, "share_on_the_near_atoms": 0.64, "largest_shares": {"Si57": 0.28, "Si49": 0.06, "Si39": 0.05, "Ge52": 0.04}}, {"eV": 0.41, "spin": "up", "filling": 0.0, "share_on_the_near_atoms": 0.63, "largest_shares": {"Si66": 0.19, "Si39": 0.17, "Si30": 0.06, "Ge78": 0.05}}], "included_correction_for_periodic_images_eV": 0.03, "near_atoms_angstrom": {"Si66": [1.27, 0.07, 1.44], "Si39": [1.33, 0.03, -1.54], "Si49": [-1.39, -1.94, 0.02], "Si57": [-1.41, 2.04, 0.02], "Ge78": [-0.03, 0.01, 3.6], "Si30": [-0.03, 0.0, -3.61], "Ge72": [2.65, -1.89, 1.9], "Si40": [2.73, -1.88, -1.84], "Si48": [2.72, 1.93, -1.84], "Si68": [2.68, 1.91, 1.92], "Si51": [0.0, -3.82, 0.06], "Si56": [0.06, 3.82, 0.03], "Si47": [-2.72, 1.9, -1.91], "Ge37": [-2.73, -1.89, -1.96], "Si65": [-2.69, 1.94, 1.97], "Si71": [-2.73, -1.98, 1.93], "Si45": [1.38, 3.86, -1.9]}}, "change of HSE06's formation energy in a cell of twice the area, eV": 0.16, "higher_forms_without_the_electronic_search": {"r²SCAN": [{"eV_higher": 0.06, "net_spin_moment_mu_B": 1}]}}, {"charge": "0", "formation_energy_eV": {"HSE06": 3.85, "HISS": 4.47, "r²SCAN": 3.75}, "in_HSE06": {"net_spin_moment_mu_B": 0, "atoms": [{"atom": "Si66", "bonds_angstrom": {"Si68": 2.351, "Ge78": 2.395, "Ge72": 2.544}, "bond_angles_degrees": [97.2, 98.2, 105.3], "iao_charge": 0.01, "iao_charge_in_the_clean_stack": 0.07}, {"atom": "Si49", "bonds_angstrom": {"Si51": 2.35, "Ge37": 2.411, "Si71": 2.523}, "bond_angles_degrees": [97.6, 99.1, 108.4], "iao_charge": 0.01, "iao_charge_in_the_clean_stack": 0.05}, {"atom": "Si57", "bonds_angstrom": {"Si56": 2.35, "Si65": 2.358, "Si47": 2.513}, "bond_angles_degrees": [99.6, 101.7, 106.0], "iao_charge": -0.01, "iao_charge_in_the_clean_stack": 0.02}, {"atom": "Si39", "bonds_angstrom": {"Si40": 2.365, "Si30": 2.374, "Si48": 2.512}, "bond_angles_degrees": [98.5, 101.3, 109.4], "iao_charge": 0.01, "iao_charge_in_the_clean_stack": 0.03}], "distances_across_the_defect_angstrom": {"Si66–Si57": 2.82, "Si49–Si39": 2.86, "Si66–Si39": 3.52, "Si66–Si49": 3.54, "Si49–Si57": 3.54, "Si57–Si39": 3.58}, "largest_move_of_a_host_atom_angstrom": {"within 5 Å": 0.56, "beyond": 0.23}, "localised_orbitals": [{"eV": 0.74, "spin": "both", "filling": 0.0, "share_on_the_near_atoms": 0.63, "largest_shares": {"Si39": 0.15, "Si49": 0.14, "Si71": 0.06, "Si48": 0.05}}, {"eV": 0.92, "spin": "both", "filling": 0.0, "share_on_the_near_atoms": 0.61, "largest_shares": {"Si57": 0.15, "Si66": 0.12, "Si49": 0.06, "Si47": 0.05}}], "included_correction_for_periodic_images_eV": 0.0, "near_atoms_angstrom": {"Si66": [1.0, 0.39, 1.7], "Si49": [-1.01, -1.73, -0.3], "Si39": [1.03, -0.34, -1.74], "Si57": [-1.03, 1.76, 0.29], "Si48": [2.51, 1.69, -1.76], "Ge72": [2.49, -1.67, 1.83], "Si71": [-2.5, -1.8, 1.73], "Si47": [-2.53, 1.77, -1.72], "Si51": [0.02, -3.83, 0.0], "Si30": [-0.08, -0.12, -3.83], "Si56": [0.05, 3.84, 0.09], "Ge78": [-0.05, 0.14, 3.84], "Si40": [2.71, -2.0, -1.91], "Si65": [-2.64, 2.02, 1.99], "Ge37": [-2.69, -1.95, -2.02], "Si68": [2.66, 2.02, 2.01], "Si45": [1.36, 3.74, -1.85]}}, "change of HSE06's formation energy in a cell of twice the area, eV": 0.05, "higher_forms_without_the_electronic_search": {"r²SCAN": [{"eV_higher": 0.12, "net_spin_moment_mu_B": 0}, {"eV_higher": 0.26, "net_spin_moment_mu_B": 0}]}}, {"charge": "−1", "formation_energy_eV": {"HSE06": 4.37, "HISS": 5.17, "r²SCAN": 4.03}, "in_HSE06": {"net_spin_moment_mu_B": 1, "atoms": [{"atom": "Si66", "bonds_angstrom": {"Si68": 2.373, "Ge78": 2.415, "Ge72": 2.552}, "bond_angles_degrees": [95.7, 96.6, 103.6], "iao_charge": 0.05, "iao_charge_in_the_clean_stack": 0.07}, {"atom": "Si49", "bonds_angstrom": {"Si51": 2.344, "Ge37": 2.411, "Si71": 2.417}, "bond_angles_degrees": [100.6, 101.7, 104.9], "iao_charge": -0.13, "iao_charge_in_the_clean_stack": 0.05}, {"atom": "Si57", "bonds_angstrom": {"Si56": 2.359, "Si65": 2.375, "Si47": 2.516}, "bond_angles_degrees": [98.3, 99.8, 105.1], "iao_charge": 0.03, "iao_charge_in_the_clean_stack": 0.02}, {"atom": "Si39", "bonds_angstrom": {"Si40": 2.353, "Si30": 2.368, "Si48": 2.409}, "bond_angles_degrees": [101.8, 104.4, 106.8], "iao_charge": -0.14, "iao_charge_in_the_clean_stack": 0.03}], "distances_across_the_defect_angstrom": {"Si66–Si57": 2.7, "Si49–Si39": 3.27, "Si66–Si49": 3.41, "Si66–Si39": 3.43, "Si49–Si57": 3.45, "Si57–Si39": 3.51}, "largest_move_of_a_host_atom_angstrom": {"within 5 Å": 0.63, "beyond": 0.24}, "hirshfeld_spins": {"Si39": 0.24, "Si49": 0.22, "Si71": 0.06, "Si48": 0.06}, "hyperfine_couplings_MHz": [{"atom": "Si39", "isotope": "Si-29", "isotropic": -381.5, "principal_values": [-434.7, -356.5, -353.2]}, {"atom": "Si49", "isotope": "Si-29", "isotropic": -379.5, "principal_values": [-425.7, -359.0, -353.8]}, {"atom": "Si71", "isotope": "Si-29", "isotropic": -66.7, "principal_values": [-79.2, -61.7, -59.2]}, {"atom": "Si48", "isotope": "Si-29", "isotropic": -50.5, "principal_values": [-60.9, -46.5, -44.1]}], "localised_orbitals": [{"eV": -0.13, "spin": "up", "filling": 1.0, "share_on_the_near_atoms": 0.47, "largest_shares": {"Si49": 0.09, "Si66": 0.07, "Si39": 0.05, "Si57": 0.03}}, {"eV": 0.04, "spin": "down", "filling": 1.0, "share_on_the_near_atoms": 0.59, "largest_shares": {"Si49": 0.13, "Si39": 0.11, "Si66": 0.07, "Si57": 0.04}}, {"eV": 0.29, "spin": "up", "filling": 1.0, "share_on_the_near_atoms": 0.66, "largest_shares": {"Si39": 0.2, "Si49": 0.19, "Si71": 0.06, "Si48": 0.05}}, {"eV": 1.05, "spin": "down", "filling": 0.0, "share_on_the_near_atoms": 0.65, "largest_shares": {"Si39": 0.18, "Si49": 0.15, "Si71": 0.05, "Si48": 0.05}}, {"eV": 1.22, "spin": "up", "filling": 0.0, "share_on_the_near_atoms": 0.58, "largest_shares": {"Si57": 0.15, "Si66": 0.14, "Ge72": 0.06, "Si47": 0.06}}, {"eV": 1.26, "spin": "down", "filling": 0.0, "share_on_the_near_atoms": 0.58, "largest_shares": {"Si57": 0.14, "Si66": 0.12, "Si47": 0.06, "Ge72": 0.05}}], "included_correction_for_periodic_images_eV": 0.03, "near_atoms_angstrom": {"Si66": [0.94, 0.35, 1.62], "Si57": [-0.99, 1.69, 0.29], "Si49": [-1.14, -1.74, -0.1], "Si39": [1.18, -0.15, -1.76], "Ge72": [2.45, -1.69, 1.81], "Si47": [-2.51, 1.75, -1.72], "Si48": [2.63, 1.78, -1.85], "Si71": [-2.62, -1.91, 1.8], "Si56": [0.04, 3.8, 0.08], "Ge78": [-0.07, 0.1, 3.8], "Si51": [-0.04, -3.81, 0.02], "Si30": [0.0, -0.08, -3.81], "Si68": [2.63, 1.98, 1.97], "Ge37": [-2.67, -1.95, -1.94], "Si65": [-2.64, 1.98, 1.97], "Si40": [2.73, -1.92, -1.93], "Si45": [1.39, 3.78, -1.86]}}, "change of HSE06's formation energy in a cell of twice the area, eV": 0.06, "higher_forms_without_the_electronic_search": {"r²SCAN": [{"eV_higher": 1.53, "net_spin_moment_mu_B": 1, "new_bonds_angstrom": {"Si39–Ge72": 2.44, "Si49–Ge72": 2.48, "Si57–Si66": 2.52}, "broken_bonds_angstrom": {"Si50–Ge72": 2.87, "Si62–Ge72": 3.11, "Ge72–Si82": 4.39}}]}}, {"charge": "−2", "formation_energy_eV": {"HSE06": 4.84, "HISS": 5.96, "r²SCAN": 4.3}, "in_HSE06": {"net_spin_moment_mu_B": 0, "atoms": [{"atom": "Si66", "bonds_angstrom": {"Si57": 2.537, "Si39": 2.564, "Si49": 2.572, "Ge72": 2.714}, "bond_angles_degrees": [88.0, 88.5, 89.8, 94.1, 97.6, 172.4], "iao_charge": 0.12, "iao_charge_in_the_clean_stack": 0.07}, {"atom": "Si49", "bonds_angstrom": {"Si51": 2.336, "Si71": 2.363, "Ge37": 2.482, "Si66": 2.572}, "bond_angles_degrees": [101.5, 102.1, 105.6, 108.2, 110.2, 127.3], "iao_charge": -0.05, "iao_charge_in_the_clean_stack": 0.05}, {"atom": "Si57", "bonds_angstrom": {"Si56": 2.343, "Si65": 2.365, "Si47": 2.435, "Si66": 2.537}, "bond_angles_degrees": [101.8, 102.7, 106.2, 107.3, 109.1, 128.2], "iao_charge": -0.06, "iao_charge_in_the_clean_stack": 0.02}, {"atom": "Si39", "bonds_angstrom": {"Si48": 2.354, "Si40": 2.355, "Si30": 2.426, "Si66": 2.564}, "bond_angles_degrees": [103.8, 104.1, 105.0, 106.9, 107.1, 128.4], "iao_charge": -0.08, "iao_charge_in_the_clean_stack": 0.03}, {"atom": "Si68", "bonds_angstrom": {"Si67": 2.334, "Si60": 2.357, "Si76": 2.441}, "bond_angles_degrees": [99.0, 101.4, 107.4], "iao_charge": -0.1, "iao_charge_in_the_clean_stack": 0.0}, {"atom": "Ge78", "bonds_angstrom": {"Si79": 2.404, "Si75": 2.406, "Ge87": 2.51}, "bond_angles_degrees": [98.4, 99.3, 105.8], "iao_charge": -0.19, "iao_charge_in_the_clean_stack": -0.06}], "distances_across_the_defect_angstrom": {"Si66–Si57": 2.54, "Si66–Si39": 2.56, "Si66–Si49": 2.57, "Si49–Si57": 3.55, "Si49–Si39": 3.58, "Si57–Si39": 3.6}, "new_bonds_angstrom": {"Si39–Si66": 2.56, "Si49–Si66": 2.57, "Si57–Si66": 2.54}, "broken_bonds_angstrom": {"Si66–Si68": 2.68, "Si66–Ge78": 2.78}, "largest_move_of_a_host_atom_angstrom": {"within 5 Å": 1.38, "beyond": 0.27}, "localised_orbitals": [{"eV": 0.37, "spin": "both", "filling": 1.0, "share_on_the_near_atoms": 0.56, "largest_shares": {"Ge78": 0.13, "Si68": 0.13, "Si49": 0.08, "Si39": 0.06}}, {"eV": 0.53, "spin": "both", "filling": 1.0, "share_on_the_near_atoms": 0.48, "largest_shares": {"Ge72": 0.11, "Ge78": 0.07, "Si57": 0.06, "Si66": 0.05}}, {"eV": 1.49, "spin": "both", "filling": 0.0, "share_on_the_near_atoms": 0.5, "largest_shares": {"Si66": 0.12, "Si68": 0.06, "Ge72": 0.06, "Si57": 0.05}}], "included_correction_for_periodic_images_eV": 0.1, "near_atoms_angstrom": {"Si66": [0.62, 0.05, 0.8], "Si49": [-1.12, -1.75, 0.2], "Si57": [-1.12, 1.8, 0.2], "Si39": [1.4, 0.01, -1.64], "Ge72": [2.41, -1.73, 1.78], "Si68": [2.44, 1.75, 1.79], "Ge78": [-0.03, 0.02, 3.51], "Si47": [-2.57, 1.87, -1.75], "Ge37": [-2.57, -1.83, -1.81], "Si30": [0.05, 0.0, -3.66], "Si51": [-0.02, -3.81, 0.1], "Si56": [0.02, 3.84, 0.06], "Si48": [2.76, 1.91, -1.88], "Si40": [2.8, -1.87, -1.89], "Si71": [-2.7, -1.97, 1.94], "Si65": [-2.68, 1.98, 1.97], "Si60": [4.03, 1.98, 0.07], "Si45": [1.41, 3.85, -1.85], "Si67": [1.34, 3.81, 1.99], "Si79": [-1.41, -1.91, 3.89], "Si75": [-1.43, 1.93, 3.94], "Si76": [3.84, 1.88, 3.78], "Ge87": [1.27, 0.02, 5.65]}}, "change of HSE06's formation energy in a cell of twice the area, eV": 0.05, "higher_forms_without_the_electronic_search": {"r²SCAN": [{"eV_higher": 0.3, "net_spin_moment_mu_B": 0, "new_bonds_angstrom": {"Si57–Si66": 2.59}}, {"eV_higher": 0.34, "net_spin_moment_mu_B": 0, "new_bonds_angstrom": {"Si39–Si49": 2.63, "Si39–Si57": 2.61, "Si39–Si66": 2.61}, "broken_bonds_angstrom": {"Si30–Si39": 2.74, "Si39–Si40": 2.65}}]}}], "HSE06's levels beyond that range, without the electronic search, eV": {"−2/−3": 1.7, "−2/−4": 1.24}, "charges_tried_and_not_held": {"r²SCAN": {"+4": "a hole lay in the stack's own filled states, wholly or in part", "+3": "a hole lay in the stack's own filled states, wholly or in part"}}, "agreement_of_the_functionals": {"formation_energies_of_one_sign": "5 of 5"}, "levels_in_a_second_code_eV": {"about": "Single points in VASP 6.6.1, at 600 eV in r²SCAN and 450 eV in HSE06, on the same structures, in the lowest of the spins tried and with no test of where the charge lies, with the same correction, and lined up with our DFT code's band edges by the middle of the clean cell's gap.", "r²SCAN": {"+2/+1": -0.46, "+1/0": -0.34, "0/−1": 0.27, "−1/−2": 0.28, "−2/−3": 1.42, "−2/−4": 0.97, "−3/−4": 0.53}}, "run_times": ["r²SCAN relaxation in our DFT code (231 atoms): 51 s on 16 vCPUs (AMD EPYC).", "search of the defect's forms with the learned potential PET-MAD, 2 runs (230 atoms): 652 to 762 s each on 16 vCPUs (AMD EPYC).", "r²SCAN single point with a search for lower states in our DFT code (231 atoms): 155 s on 16 vCPUs (AMD EPYC).", "r²SCAN rough single points on the proposed forms in our DFT code, 6 runs (230 atoms): 22 to 178 s each on 16 vCPUs (AMD EPYC, AMD EPYC 9755, Intel Xeon, Intel Xeon 6975P-C).", "r²SCAN relaxation in our DFT code, 71 runs (230 atoms): 11 to 51 s each on one H100.", "relaxations with a learned potential, and not DFT, 14 runs (230 atoms): 5 to 16 s each on one shared H100.", "r²SCAN single point with a search for lower states in our DFT code, 8 runs (230 atoms): 13 to 26 s each on one H100.", "HSE06 relaxation in our DFT code (231 atoms): 279 s on 16 vCPUs (AMD EPYC).", "HSE06 single point with a search for lower states in our DFT code (231 atoms): 31 s on one H200.", "HSE06 relaxation in our DFT code, 14 runs (230 to 461 atoms): 15 to 80 s each on one H100.", "HSE06 single point with a search for lower states in our DFT code, 12 runs (230 atoms): 33 to 64 s each on one H100.", "HISS single point with a search for lower states in our DFT code, 5 runs (230 atoms): 48 to 62 s each on one H100.", "HISS single point with a search for lower states in our DFT code (231 atoms): 48 s on one H200.", "TASK single point with a search for lower states in our DFT code, 5 runs (230 atoms): 12 to 19 s each on one H100.", "TASK single point with a search for lower states in our DFT code (231 atoms): 124 s on 16 vCPUs (AMD EPYC).", "HSE06 relaxation in our DFT code (462 atoms): 39 s on one H200."]}